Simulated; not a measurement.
{"formula": "GaPO4", "space_group": "Cc", "property": "band gap", "method": {"name": "HSE06, without phonons or spin–orbit coupling, but for the values that name the coupling", "program": "dft"}, "notes": ["Coordinates of k are in the reciprocal axes of the conventional cell."], "caution": "The crystal's structure or ground state is in some doubt; see the notes after the results.", "values": {"band_gap_eV": 6.57, "gap_type": "indirect", "valence_top_at": "zone-boundary point k = (0.5, 0.5, 0)", "conduction_bottom_at": "Γ", "least_direct_gap_eV": 6.75, "least_direct_gap_at": "Γ", "band_gap_with_spin_orbit_eV": 6.57}, "measured": ["Measured on GaPO4 (P3121): band gap 7.1 eV."], "structure": {"cell": {"a": 4.814, "b": 8.965, "c": 7.799, "beta": 107.48}, "sites": [["Ga", "4a", 0, 0.1561, 0], ["P", "4a", 0.1256, 0.4077, 0.7485], ["O", "4a", 0.1059, 0.3306, 0.9193], ["O", "4a", 0.2853, 0.3049, 0.6514], ["O", "4a", 0.2938, 0.4459, 0.3008], ["O", "4a", 0.323, 0.0527, 0.1234]], "relaxed_in": "r²SCAN", "starting_structure": "a calculated one from the Alexandria database"}, "ground_state": {"method": "r²SCAN", "program": "dft", "energy_above_hull_meV_per_atom": 18, "band_gap_eV": 5.3, "magnetic_order": "none"}, "notes_on_the_results": {"notes": ["Spin–orbit coupling doesn't change the gap in r²SCAN on this structure, and so is taken not to change HSE06's.", "The remaining notes are on the crystal's structure and ground state.", "The crystal lies 18 meV per atom above another structure of this formula, a measured one (COD 1518035) in space group P3_121."], "on_the_method": {"known_error": "In our tests on 19 crystals other than halides to which it gave over 6 eV, HSE06 missed the measured gap, mostly an edge of absorption, by 0.65 eV on average, and was usually too narrow."}}, "run_times": {"this_property": ["HSE06 single point with band energies (12 atoms, 45 k-points, bands at 6 k-points): 16 s on 16 vCPUs (AMD EPYC).", "r²SCAN+SOC single point with band energies (12 atoms, 75 k-points, with a search for the band edges over many further k-points): 21 s on 16 vCPUs (AMD EPYC).", "Together these used 9.9 vCPU-minutes.", "Of these, the runs added for a study of the band edges with spin–orbit coupling (methods run: r²SCAN+SOC) used 5.6 vCPU-minutes.", "A calculation may also rest on runs that weren't added for it."]}}